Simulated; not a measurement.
{"formula": "Rb2CaCeS4", "space_group": "P2/m", "property": "relaxed structure and formation energy", "method": {"name": "r²SCAN+rVV10", "program": "dft", "known_error": "On compounds with a large volume per atom in our tests, it missed measured formation enthalpies by 0.06 eV per atom and volumes by 1.7% on average. Its competing phases and elements may have used any of our builds. Put on one zero, their energies agreed within 0.13 meV per atom in nine of ten, but about one magnetic run in fifty ended in another state."}, "notes": ["A learned potential took the relaxation's first steps, and DFT finished it. No distortion of lower symmetry was looked for, except any that an order of spins or orbitals brings, so the crystal may be unstable against one.", "The hull is built from a list of measured and predicted phases of these elements, in the same method. Most of those were relaxed by a learned potential and then loosely by DFT, which in a few left the potential's cell as it was.", "A label such as Rb1 counts that element's sites, in the structure's order.", "The formation energy is relative to bcc Rb, fcc Ca, fcc Ce and orthorhombic S₈.", "Our list of phases has no other structure of this formula, so none was compared.", "r²SCAN leaves the 4f electron of trivalent Ce at the Fermi level, which can make an insulator a metal. A partly filled 4f shell has several states in r²SCAN, and a calculation can end in one that is up to 0.1 eV per atom above the lowest.", "The gap in r²SCAN+rVV10 is typically 20 to 30% too narrow, by our tests."], "caution": "Some of these results are doubtful; see the notes after them.", "values": {"formation_energy_eV_per_atom": -1.983, "energy_above_hull_meV_per_atom": 4, "cohesive_energy_eV_per_atom": 4.55, "band_gap_eV": 1.2, "gap_is_direct": true, "least_direct_gap_eV": 1.2, "density_g_per_cm3": 3.56, "volume_Å3_per_atom": 27.99, "magnetic_order": "none", "dimensions_of_bonding": 3, "is_polar": false, "nearest_neighbours_Å": {"Ce–S": 2.7, "Ca–S": 2.85, "Rb–S": 3.26}, "neighbours": {"Rb1": "6 S (4 at 3.35 and 2 at 3.39 Å) [RbS₆ octahedron, angles 77 to 103°]", "Rb2": "6 S (2 at 3.26 and 4 at 3.29 Å) [RbS₆ octahedron, angles 74 to 106°]", "Ca": "6 S (2 at 2.85 and 4 at 2.86 Å) [CaS₆ octahedron, angles 83 to 97°]", "Ce": "6 S (2 at 2.70 and 4 at 2.78 Å) [CeS₆ octahedron, angles 83 to 97°]", "S1": "1 Ce at 2.70 Å, 2 Ca at 2.86 Å and 3 Rb (2 at 3.29 and 1 at 3.39 Å)", "S2": "2 Ce at 2.78 Å, 1 Ca at 2.85 Å and 3 Rb (1 at 3.26 and 2 at 3.35 Å)"}, "lowest_mixture_of_other_formulas": [{"formula": "Rb3CaCe2S6", "space_group": "C2/m", "share_of_atoms": 0.75, "formation_energy_eV_per_atom": -2.051, "structure_is_from": "Alexandria"}, {"formula": "CaS", "space_group": "Fm-3m", "share_of_atoms": 0.125, "formation_energy_eV_per_atom": -2.485, "structure_is_from": "the Materials Project"}, {"formula": "Rb2S2", "space_group": "P-62m", "share_of_atoms": 0.125, "formation_energy_eV_per_atom": -1.103, "structure_is_from": "the Materials Project"}], "energy_above_that_mixture_meV_per_atom": 4}, "structure": {"cell": {"a": 7.096, "b": 4.169, "c": 7.936, "beta": 107.49}, "sites": [["Rb", "1a", 0, 0, 0], ["Rb", "1e", 0.5, 0.5, 0], ["Ca", "1f", 0, 0.5, 0.5], ["Ce", "1g", 0.5, 0, 0.5], ["S", "2m", 0.2464, 0, 0.6939], ["S", "2n", 0.2782, 0.5, 0.3054]], "relaxed_in": "r²SCAN+rVV10", "before_relaxation": {"source": "a calculated one from the Alexandria database", "space_group": "P2/m", "cell": {"a": 7.182, "b": 4.217, "c": 8.002, "beta": 107.64}, "sites": [["Rb", "1a", 0, 0, 0], ["Rb", "1e", 0.5, 0.5, 0], ["Ca", "1f", 0, 0.5, 0.5], ["Ce", "1g", 0.5, 0, 0.5], ["S", "2m", 0.2465, 0, 0.6915], ["S", "2n", 0.2804, 0.5, 0.3076]]}}, "notes_on_the_results": {"notes": ["Through its 6 S, Ca shares edges with 2 Ca and 4 Ce. Through its 6 S, Ce shares edges with 4 Ca and 2 Ce. That count leaves out Rb.", "No moments survive from a start with parallel spins.", "The band gap is direct, at the zone-boundary point k = (0.5, 0, −0.5). The conduction bands are as low at the zone-boundary point k = (0.5, 0.5, 0), to within 0.01 eV. Here k is in the reciprocal axes of the conventional cell.", "Its Ce comes out tetravalent, with no moment, which is doubtful in a compound without N, O, F or Cl: in our tests Ce was trivalent in all 30 such compounds that had a gap and a measured structure, though most of their formulas ask for that. So the real crystal, if it exists, may have moments on Ce, and then a narrower gap or none, whatever the method's usual error."]}, "run_times": {"relaxation_and_ground_state": ["The learned potential PET-MAD, first guess at the structure, which DFT may not use (8 atoms): 13 s on 4 vCPUs (Intel Xeon).", "r²SCAN+rVV10 single point, 2 runs (8 atoms): 18 s (48 k-points, spin-polarised) and 21 s (168 k-points) on 4 vCPUs (AMD EPYC).", "r²SCAN+rVV10 relaxation (8 atoms, 48 k-points, 5 steps): 15 s on 4 vCPUs (Intel Xeon).", "r²SCAN+rVV10 single point with band energies (8 atoms, 48 k-points, bands at 98 k-points): 6 s on 16 vCPUs (AMD EPYC).", "r²SCAN+rVV10 single point with band energies (8 atoms, 48 k-points, bands at 35 k-points): 17 s on 4 vCPUs (AMD EPYC).", "Together these used 7.2 vCPU-minutes."]}}